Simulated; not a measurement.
{"reaction": "AlMe2Cl(NH3) → AlMe2Cl + NH3", "what": "Loss of NH3 from amminechlorodimethylaluminium as a neutral molecule, in the gas", "ligands": {"Me": "methyl", "NH3": "ammine"}, "about": "Each species is calculated as one uncharged molecule in vacuum, in its lowest form found, whatever its form in a real solid, liquid or vapour. Molecules are chosen to fill series, and some have never been made.", "series": ["Loss of L from AlMe2ClL as a neutral molecule, in the gas"], "method": {"program": "The DFT code, in Gaussian basis sets, with all electrons and scalar relativity (X2C).", "structures": "Shapes, conformers and spins were searched with the learned potential OrbMol-v2. The lowest few of each spin were then relaxed in PBE0-D3(BJ), which also gave the harmonic vibrations. That used x2c-TZVPPall on C and H, and the energies' basis on other atoms.", "energies": "Single points on those structures, each with a search for lower electronic states, in x2c-TZVPPall (quadruple zeta from K on) with added diffuse functions, and with no counterpoise correction. Open shells are unrestricted, and so is a singlet where that lowers it. Each species has the spin that is lowest in ωB97M-V, which is the main method. ωB97M(2) is a double hybrid.", "CCSD(T)": "On restricted Hartree–Fock orbitals, in x2c-TZVPPall, plus MP2's change on going to x2c-QZVPPall with added diffuse functions. Hf to Hg instead have cc-pwCVTZ-PP and cc-pwCVQZ-PP, with core potentials. The valence is correlated, with any shells just under it, and the rest is frozen. It isn't extrapolated to a complete basis.", "thermal_terms": "An ideal gas at 1 bar, of rigid rotors with PBE0-D3(BJ)'s unscaled harmonic vibrations. The entropy of modes under about 100 cm⁻¹ is damped by Grimme's formula. Only one conformer counts, so entropies and free energies of floppy molecules are rough. All the methods share these terms, and the spin–orbit shift.", "charges_and_bond_orders": "Intrinsic charges and spin populations come from the DFT code's own form of intrinsic atomic orbitals, and bond orders are Wiberg–Mayer indices in similar orbitals.", "spin_orbit_coupling": "Only degenerate radicals' first-order lowering is counted, from their PBE0 orbitals, or for a free atom from the DFT code's built-in PBE atom."}, "check_against_measurements": "On 25 measured binding enthalpies of neutral ligands (mostly CO on transition metals, and amines and ethers on group 13), ωB97M-V is off by a mean of 13 kJ/mol (12%), and misses the marks that were set beforehand. Its changes between like molecules are 52% off, and 23 of the 27 clear ones have the right sign. The other methods' mean errors are PBE0-D3(BJ) 14% (a miss), r²SCAN-D4 17% (a miss), ωB97M(2) 27% (a miss), CCSD(T) 9.9% on 18. CCSD(T)'s leaves out 2 cases with a free Cu atom or opposed spins, withheld by a rule made after this check showed that such values can be far off.", "check_of_the_search": "Of 139 random reactions that were searched again, with 2.5 times the effort and other random starts, 0 of 263 species and 2 of 32 saddles came out over 4 kJ/mol lower. The largest fall in a barrier was 41 kJ/mol (13%). The reaction enthalpies moved by a mean of 0.1 kJ/mol (0.04%). That leaves out 1 whose repeat hadn't ended.", "products_less_reactants": {"enthalpy_at_298_K_kJ_per_mol": {"ωB97M-V": 112.1, "PBE0-D3(BJ)": 114.7, "r²SCAN-D4": 115.9, "ωB97M(2)": 112.5, "CCSD(T)": 113.5}, "agreement": "The 5 values agree on its sign. They span 4 kJ/mol, or 3% of ωB97M-V's.", "its_parts_kJ_per_mol": {"ωB97M-V electronic energy": 121.3, "spin–orbit shift": 0.0, "PBE0-D3(BJ) zero-point energy": -12.6, "heating to 298 K": 3.5}, "PBE0-D3(BJ)_entropy_at_298_K_J_per_mol_K": 143, "ωB97M-V_Gibbs_energy_at_1_bar_kJ_per_mol": {"298 K": 70, "500 K": 41, "700 K": 13}, "D3(BJ)_dispersion's_part_of_PBE0's_value_kJ_per_mol": 9.1}, "the_broken_bond_in_PBE0-D3(BJ)": {"ligand": "NH3", "distances_Å": {"Al–N": 2.049}, "bond_order": 0.4, "relaxed_force_constant_N_per_m": 112, "ligand's_intrinsic_charge_e": 0.24, "ligand's_Bader_charge_e": 0.03, "electronic_energy_to_part_the_unrelaxed_fragments_kJ_per_mol": 146, "their_relaxation_afterwards_kJ_per_mol": {"the rest": -22, "the ligand": 0}}, "ceilings_on_the_rate": {"method": "A rough ceiling, as no path was searched: the equilibrium constant, times the rate at which the two products would rejoin if every collision of hard spheres 5 Å across did so, and at most kT/h. A barrier to rejoining, a change of spin or the need to line up makes the real rate lower, perhaps by powers of ten. It's the forward rate alone, in the high-pressure limit, so a small molecule at a reactor's pressure can be far slower, and a surface far faster. The rates aren't checked against measurements, and an error of 10 kJ/mol changes one 8-fold at 300 °C. The methods share their entropies, whose error can be tenfold too, and isn't in the spread.", "200 °C": {"log10_of_the_rate_per_s": {"ωB97M-V": 5.1, "PBE0-D3(BJ)": 4.8, "r²SCAN-D4": 4.7, "ωB97M(2)": 5.0, "CCSD(T)": 4.9}, "spread_across_methods_in_powers_of_ten": 0.4, "in_ωB97M-V": {"set_by": "the products' parting", "ΔH_kJ_per_mol": 111, "log10_of_the_prefactor_of_exp(−ΔH/RT)_per_s": 17.3}}, "300 °C": {"log10_of_the_rate_per_s": {"ωB97M-V": 7.2, "PBE0-D3(BJ)": 6.9, "r²SCAN-D4": 6.8, "ωB97M(2)": 7.1, "CCSD(T)": 7.0}, "spread_across_methods_in_powers_of_ten": 0.3, "in_ωB97M-V": {"set_by": "the products' parting", "ΔH_kJ_per_mol": 110, "log10_of_the_prefactor_of_exp(−ΔH/RT)_per_s": 17.2}}, "400 °C": {"log10_of_the_rate_per_s": {"ωB97M-V": 8.6, "PBE0-D3(BJ)": 8.4, "r²SCAN-D4": 8.3, "ωB97M(2)": 8.6, "CCSD(T)": 8.5}, "spread_across_methods_in_powers_of_ten": 0.3, "in_ωB97M-V": {"set_by": "the products' parting", "ΔH_kJ_per_mol": 108, "log10_of_the_prefactor_of_exp(−ΔH/RT)_per_s": 17.0}}}, "species": [{"species": "AlMe2Cl(NH3)", "name": "amminechlorodimethylaluminium", "formula": "C2H9AlClN", "spin": "singlet", "starts_relaxed": {"by the learned potential": 32, "by DFT, until clearly higher": 2}, "in_PBE0-D3(BJ)": {"bonds_to_the_centre": [{"ligand": "Me", "count": 2, "distances_Å": {"Al–C": 1.96}, "bond_order": 0.78, "relaxed_force_constant_N_per_m": 224, "ligand's_intrinsic_charge_e": -0.42}, {"ligand": "Cl", "count": 1, "distances_Å": {"Al–Cl": 2.167}, "bond_order": 0.81, "relaxed_force_constant_N_per_m": 185, "ligand's_intrinsic_charge_e": -0.46}, {"ligand": "NH3", "count": 1, "distances_Å": {"Al–N": 2.049}, "bond_order": 0.4, "relaxed_force_constant_N_per_m": 112, "ligand's_intrinsic_charge_e": 0.24}], "angles_degrees": {"C–Al–C": [122], "C–Al–Cl": [114], "C–Al–N": [103], "Cl–Al–N": [95]}, "centre's_charge_e": {"intrinsic": 1.07, "Bader": 2.37}, "dipole_moment_D": 5.61, "highest_filled_level_eV": -7.14, "orbital_gap_eV": 6.18, "zero_point_energy_kJ_per_mol": 293.2, "entropy_at_298_K_J_per_mol_K": 400, "strongest_harmonic_infrared_bands_[cm⁻¹,km/mol]": [[703, 86], [741, 331], [1221, 79], [1251, 193], [3104, 73]], "atoms_Å": "Al 0.000 0.000 0.000; C -1.104 0.472 -1.550; H -0.860 1.458 -1.956; H -1.012 -0.255 -2.364; H -2.162 0.502 -1.276; C -0.023 -1.802 0.771; H 0.096 -2.583 0.013; H -0.976 -1.996 1.271; H 0.758 -1.948 1.524; Cl 0.224 1.592 1.453; N 1.908 0.165 -0.726; H 2.051 1.102 -1.086; H 2.568 0.033 0.034; H 2.138 -0.495 -1.462"}}, {"species": "AlMe2Cl", "name": "chlorodimethylaluminium (DMAC)", "formula": "C2H6AlCl", "spin": "singlet", "starts_relaxed": {"by the learned potential": 16, "by DFT, until clearly higher": 1}, "in_PBE0-D3(BJ)": {"bonds_to_the_centre": [{"ligand": "Me", "count": 2, "distances_Å": {"Al–C": 1.941}, "bond_order": 0.83, "relaxed_force_constant_N_per_m": 238, "ligand's_intrinsic_charge_e": -0.37}, {"ligand": "Cl", "count": 1, "distances_Å": {"Al–Cl": 2.114}, "bond_order": 0.94, "relaxed_force_constant_N_per_m": 235, "ligand's_intrinsic_charge_e": -0.39}], "angles_degrees": {"C–Al–C": [128], "C–Al–Cl": [116]}, "centre's_charge_e": {"intrinsic": 1.14, "Bader": 2.31}, "dipole_moment_D": 2.12, "highest_filled_level_eV": -7.92, "orbital_gap_eV": 7.22, "zero_point_energy_kJ_per_mol": 189.9, "entropy_at_298_K_J_per_mol_K": 350, "strongest_harmonic_infrared_bands_[cm⁻¹,km/mol]": [[454, 36], [693, 64], [722, 99], [748, 165], [1220, 48]], "atoms_Å": "Al 0.000 0.000 0.000; C -1.931 0.052 -0.186; H -2.400 -0.671 0.487; H -2.225 -0.234 -1.200; H -2.353 1.036 0.026; C 1.180 1.457 0.505; H 0.649 2.398 0.658; H 1.944 1.617 -0.261; H 1.714 1.215 1.428; Cl 0.928 -1.859 -0.391"}}, {"species": "NH3", "name": "ammonia", "formula": "H3N", "smiles": "N", "spin": "singlet"}], "run_times": ["search over shapes, conformers and spins, with the learned potential OrbMol-v2, 3 runs (4 to 14 atoms): 11 to 47 s each on 4 vCPUs (AMD EPYC, Intel Xeon).", "PBE0-D3(BJ) relaxations and vibrations, in the DFT code, 3 runs (4 to 14 atoms): 7 to 149 s each on 4 vCPUs (AMD EPYC).", "single points in four functionals, with PBE0's charges and bond orders, in the DFT code, 3 runs (4 to 14 atoms): 15 to 67 s each on 4 vCPUs (AMD EPYC).", "CCSD(T) in a triple-zeta basis, and MP2 in a quadruple-zeta one, in the DFT code (14 atoms): 48 s on 16 vCPUs (AMD EPYC).", "CCSD(T) in a triple-zeta basis, and MP2 in a quadruple-zeta one, in the DFT code (10 atoms): 15 s on 8 vCPUs (AMD EPYC).", "CCSD(T) in a triple-zeta basis, and MP2 in a quadruple-zeta one, in the DFT code (4 atoms): 3 s on 4 vCPUs (AMD EPYC).", "PBE0-D3(BJ) single points of the two unrelaxed fragments, in the DFT code (10 atoms): 6 s on 4 vCPUs (AMD EPYC)."]}